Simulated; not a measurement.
{"formula": "Sr4Zn3F14", "space_group": "P-62m", "property": "vacancy", "of": {"defect": "F vacancy", "site": ["F", "2d", "1/3", "2/3", 0.5], "charge": 0}, "method": {"name": "r²SCAN supercell, relaxed in a fixed cell", "program": "dft", "known_error": "In 25 pure metals the vacancy's energy was 0.3 eV from the measured one on average and up to 1.1 eV off, and five vacancies other than O's in compounds with a gap were 0.2 to 1.1 eV too low; no alloy or metallic compound was checked, and of magnetic compounds only two oxides, whose O vacancies were 0.3 and 0.9 eV too high."}, "notes": ["It is in a supercell of 126 atoms that repeats every 11.7 Å.", "In the compound the chemical potential of F is at most its element's, and wherever it is lower, the vacancy costs less by as much.", "Only the neutral defect was calculated, though in a crystal with a gap a charged one may cost less.", "An element's sites are numbered in the order in which the structure lists them.", "The remaining notes are on the crystal's structure and ground state.", "The gap of a halide in r²SCAN is typically 25 to 35% too narrow, by our tests."], "caution": "Some of these results are doubtful; see the notes after them.", "structure": {"cell": {"a": 6.763, "c": 7.115}, "sites": [["Sr", "2c", "1/3", "2/3", 0], ["Sr", "2e", 0, 0, 0.2382], ["Zn", "3g", 0.4582, 0, 0.5], ["F", "2d", "1/3", "2/3", 0.5], ["F", "3f", 0.7333, 0, 0], ["F", "3g", 0.7586, 0, 0.5], ["F", "6i", 0.3903, 0, 0.2325]], "relaxed_in": "r²SCAN", "starting_structure": "a measured one from the Crystallography Open Database"}, "values": {"formation_energy_with_its_atom_put_in_its_element_eV": 5.3, "the_same_with_no_atom_moved_eV": 5.72, "element_as": "F₂ molecules", "change_of_net_moment_muB": 1.0}, "ground_state": {"method": "r²SCAN", "program": "dft", "energy_above_hull_meV_per_atom": 6, "magnetic_order": "none"}, "notes_on_the_results": {"notes": ["Another defect let the crystal relax to a form that is 2 meV per atom lower, so the crystal is unstable at 0 K, and these numbers are for the undistorted form.", "Of the sites that DFT relaxed, the cheapest is F1.", "Relaxing moves the nearest atoms: 3 Zn by 0.27 Å inwards. The distances that shorten by 0.4 Å or more, to under 3.6 Å, are 3 Zn–Zn from 3.42 to 2.96 Å.", "The crystal's gap in r²SCAN is 5.65 eV, and the vacancy leaves 1.0 electrons in it, about 3.2 eV above the valence band, and 1.0 empty states in it, about 4.4 eV above the valence band.", "A learned potential (PET-OMat) finds the crystal itself ready to distort, which may be its own error, so DFT started from the undistorted crystal. Other minima weren't looked for, and one may be lower. Also relaxed: F4, 0.64 eV higher (its largest move is F's 0.28 Å and its highest filled level lies about 3.4 eV above the valence band); another F4, 0.65 eV higher (its largest move is F's 0.28 Å and its highest filled level lies about 3.4 eV above the valence band); a third F4, 0.65 eV higher (its largest move is F's 0.28 Å and its highest filled level lies about 3.4 eV above the valence band); a fourth F4, 0.65 eV higher; F3, 0.72 eV higher; another F3, 0.72 eV higher; F2, 1.27 eV higher; another F2, 1.64 eV higher.", "The remaining notes are on the crystal's structure and ground state.", "The crystal's relaxation began in space group Cm with 21 atoms in the primitive cell, and ended within 0.03 Å of the higher symmetry of space group P-62m."]}, "run_times": {"this_property": ["The learned potential PET-OMat, relaxations of a supercell with a vacancy (125 atoms, 9 defect positions): 2.4 min on 16 vCPUs (AMD EPYC).", "r²SCAN relaxation in a fixed cell, 18 runs (4 k-points): from 38 s (125 atoms, 6 steps) to 1.8 min (125 atoms, spin-polarised, 9 steps) on 16 vCPUs (AMD EPYC), summing to 18 min.", "r²SCAN single point, 21 runs: from 15 s (21 atoms, 96 k-points) to 3.2 min (125 atoms, 16 k-points, spin-polarised) on 16 vCPUs (AMD EPYC), summing to 20 min.", "r²SCAN single point (21 atoms, 24 k-points): 13 s on 4 vCPUs (AMD EPYC).", "Together these used 11 vCPU-hours.", "Its runs, timed or not, include those on the perfect crystal, but not any shared ones behind its element's energy."]}}